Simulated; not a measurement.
{"formula": "Y4NiIr3", "space_group": "Pmmm", "property": "relaxed structure and formation energy", "method": {"name": "r²SCAN", "program": "our DFT code", "known_error": "On alloys and other crystals with few anions or none in our tests, it missed measured formation enthalpies by 0.05 eV per atom and volumes by 1.5% on average. Its competing phases and elements may have used any of our builds. Put on one zero, their energies agreed within 0.13 meV per atom in nine of ten, but about one magnetic run in fifty ended in another state."}, "notes": ["A learned potential took the relaxation's first steps, and DFT finished it. No distortion of lower symmetry was looked for, except any that an order of spins or orbitals brings, so the crystal may be unstable against one.", "The values with spin–orbit coupling rest on a further run, with no atom moved. All the others leave it out. In our tests on six compounds, our DFT code and VASP differed by 0.01 eV per atom on average in the coupling's effect on the formation energy.", "The hull is built from a list of measured and predicted phases of these elements, in the same method. Most of those were relaxed by a learned potential and then loosely by DFT, which in a few left the potential's cell as it was.", "In our tests the cohesive energies of 22 transition metals missed by 0.4 eV per atom on average, and a compound carries its elements' errors in proportion.", "The states at the Fermi level are averaged over about 0.1 eV.", "A label such as Y1 counts that element's sites, in the structure's order.", "The formation energy is relative to hcp Y (ferromagnetic in r²SCAN, unlike the real metal; the moments lower that metal by about 40 meV per Y atom), ferromagnetic fcc Ni and fcc Ir.", "Our list of phases has no other structure of this formula, so none was compared."], "structure": {"cell": {"a": 3.349, "b": 4.859, "c": 9.715}, "sites": [["Y", "1a", 0, 0, 0], ["Y", "1c", 0, 0, 0.5], ["Y", "2r", 0, 0.5, 0.249], ["Ni", "1f", 0.5, 0.5, 0], ["Ir", "1h", 0.5, 0.5, 0.5], ["Ir", "2s", 0.5, 0, 0.2479]], "relaxed_in": "r²SCAN", "before_relaxation": {"source": "a calculated one from the Alexandria database", "space_group": "Pmmm", "cell": {"a": 3.331, "b": 4.921, "c": 9.833}, "sites": [["Y", "1a", 0, 0, 0], ["Y", "1c", 0, 0, 0.5], ["Y", "2r", 0, 0.5, 0.2488], ["Ni", "1f", 0.5, 0.5, 0], ["Ir", "1h", 0.5, 0.5, 0.5], ["Ir", "2s", 0.5, 0, 0.2481]]}}, "values": {"formation_energy_eV_per_atom": -0.742, "energy_above_hull_meV_per_atom": 40, "cohesive_energy_eV_per_atom": 6.05, "band_gap_eV": 0.0, "states_at_fermi_level_per_eV_per_atom": 0.42, "unenhanced_sommerfeld_coefficient_mJ_per_K2_per_mol_of_atoms": 0.98, "density_g_per_cm3": 10.41, "volume_Å3_per_atom": 19.76, "magnetic_order": "none", "formation_energy_with_spin_orbit_eV_per_atom": -0.722, "band_gap_with_spin_orbit_eV": 0.0, "states_at_fermi_level_with_spin_orbit_per_eV_per_atom": 0.43, "dimensions_of_bonding": 3, "is_polar": false, "nearest_neighbours_Å": {"Y–Ir": 2.93, "Y–Ni": 2.94}, "neighbours": {"Y1": "4 Ir at 2.93 Å, 4 Ni at 2.95 Å and 6 Y (2 at 3.35 and 4 at 3.43 Å)", "Y2": "8 Ir (4 at 2.95 and 4 at 2.97 Å) and 6 Y (2 at 3.35 and 4 at 3.44 Å)", "Y3": "2 Ni at 2.94 Å, 6 Ir (4 at 2.95 and 2 at 2.96 Å) and 6 Y (2 at 3.35, 2 at 3.43 and 2 at 3.44 Å)", "Ni": "8 Y (4 at 2.94 and 4 at 2.95 Å), 2 Ni at 3.35 Å and 4 Ir at 3.42 Å", "Ir1": "8 Y (4 at 2.95 and 4 at 2.96 Å) and 6 Ir (2 at 3.35 and 4 at 3.45 Å)", "Ir2": "8 Y (2 at 2.93, 4 at 2.95 and 2 at 2.97 Å), 4 Ir (2 at 3.35 and 2 at 3.45 Å) and 2 Ni at 3.42 Å"}, "lowest_mixture_of_other_formulas": [{"formula": "Y4Ir3", "space_group": "R-3m", "share_of_atoms": 0.7, "formation_energy_eV_per_atom": -0.859, "structure_is_from": "Alexandria"}, {"formula": "YNiIr", "space_group": "Imma", "share_of_atoms": 0.15, "formation_energy_eV_per_atom": -0.673, "structure_is_from": "Alexandria"}, {"formula": "Y2Ni3Ir", "space_group": "R-3m", "share_of_atoms": 0.15, "formation_energy_eV_per_atom": -0.533, "structure_is_from": "Alexandria"}], "energy_above_that_mixture_meV_per_atom": 40}, "notes_on_the_results": {"notes": ["No lower state came from starting with parallel or opposed spins."]}, "run_times": {"relaxation_and_ground_state": ["The learned potential PET-OMat, first guess at the structure, which DFT may not use (8 atoms): 9 s on 4 vCPUs (AMD EPYC).", "Our DFT code, r²SCAN single point, 8 runs (8 atoms): from 9 s (216 k-points, light settings) to 22 s (216 k-points, spin-polarised, light settings) on 4 vCPUs (AMD EPYC), summing to 2.1 min.", "Our DFT code, r²SCAN single point, 5 runs (16 atoms, spin-polarised, light settings): from 12 s (108 k-points) to 21 s (96 k-points) on 16 vCPUs (AMD EPYC), summing to 86 s.", "Our DFT code, r²SCAN relaxation, 2 runs (8 atoms): 10 s (240 k-points, 5 steps) and 11 s (576 k-points, 4 steps) on 16 vCPUs (AMD EPYC).", "Our DFT code, r²SCAN single point with band energies (8 atoms, 288 k-points, bands at 255 k-points): 9 s on 16 vCPUs (AMD EPYC).", "Our DFT code, r²SCAN single point with density of states (8 atoms, 150 k-points, 1,200-point k-mesh for the density of states): 6 s on 16 vCPUs (AMD EPYC).", "Our DFT code, r²SCAN+SOC single point with density of states (8 atoms, 150 k-points, 1,200-point k-mesh for the density of states): 25 s on 16 vCPUs (AMD EPYC).", "Together these used 48 vCPU-minutes."]}}